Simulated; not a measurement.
{"formula": "BaH4I2O10·2H2O", "space_group": "C2/c", "property": "band gap under pressure", "method": {"name": "r²SCAN, from cells of slightly less and more volume with the shape and atoms relaxed, at 0 K", "program": "dft", "known_error": "In our tests of r²SCAN on nine mostly stiff crystals without moments, the gap's dE/d ln V was on average 1.0 eV from the measured one and its dE/dP 7 meV per GPa, though a soft crystal's error per GPa can be many times that."}, "notes": ["The slopes leave out spin–orbit coupling, which can change them.", "The remaining notes are on the crystal's structure and ground state.", "The gap in r²SCAN is typically 20 to 30% too narrow, by our tests."], "structure": {"cell": {"a": 12.757, "b": 7.978, "c": 9.471, "beta": 94.37}, "sites": [["Ba", "4e", 0, 0.063, 0.25], ["H", "8f", 0.0075, 0.284, 0.9641], ["H", "8f", 0.1181, 0.1995, 0.9959], ["H", "8f", 0.1241, 0.502, 0.6042], ["H", "8f", 0.1985, 0.2544, 0.7822], ["I", "8f", 0.2141, 0.3959, 0.3965], ["O", "8f", 0.044, 0.1767, 0.9721], ["O", "8f", 0.1025, 0.44, 0.515], ["O", "8f", 0.1192, 0.3761, 0.2473], ["O", "8f", 0.171, 0.1666, 0.7135], ["O", "8f", 0.1915, 0.1511, 0.4328], ["O", "8f", 0.244, 0.1106, 0.1047]], "relaxed_in": "r²SCAN", "starting_structure": "a calculated one from the Materials Project"}, "values": {"gap_slope_with_pressure_meV_per_GPa": 44.1, "gap_slope_with_log_volume_eV": -1.9, "least_direct_gap_slope_with_log_volume_eV": -1.94, "hydrostatic_bulk_modulus_GPa": 42.9}, "ground_state": {"method": "r²SCAN", "program": "dft", "energy_above_hull_meV_per_atom": 48, "band_gap_eV": 2.94, "band_gap_with_spin_orbit_eV": 2.94, "magnetic_order": "none"}, "notes_on_the_results": {"notes": ["With 2% less and more volume (steps of 0.02 in ln V), and the shape and atoms relaxed, the pressure changes by +0.92 and −0.80 GPa, which is a bulk modulus of 42.9 GPa. Each 1% of volume changes a by 0.35%, b by 0.30% and c by 0.36%, and the angles too.", "The r²SCAN gap changes by +40 meV when squeezed and by −35 meV when stretched, so dE/d ln V is −1.90 eV and dE/dP is 44.1 meV per GPa.", "The least direct gap changes by +41 meV when squeezed and by −36 meV when stretched, so its dE/d ln V is −1.94 eV and its dE/dP is 45.2 meV per GPa."]}, "run_times": {"this_property": ["r²SCAN relaxation in a fixed cell, 9 runs (46 atoms, 84 k-points): from 34 s (4 steps) to 61 s (8 steps) on 16 vCPUs (AMD EPYC), summing to 7.2 min.", "r²SCAN single point with band energies, 3 runs (46 atoms, 18 k-points): from 11 s (bands at 27 k-points) to 15 s (bands at 35 k-points) on 16 vCPUs (AMD EPYC), summing to 40 s.", "Together these used 2.1 vCPU-hours."]}}